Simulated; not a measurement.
{"material": "amorphous B₀.₉Si₀.₁O₁.₅₅ on Ge₇Sn", "family": "amorphous insulators on silicon, germanium and other cubic channels", "design": {"channel": "Ge7Sn", "host": "B", "guest": "Si", "share": 0.1, "nitrogen": 0}, "what": "one periodic stack of amorphous B₀.₉Si₀.₁O₁.₅₅ and Ge₇Sn(001), with two interfaces", "formula": "Sn12B58Ge76O115Si6", "method": "A stack is periodic, with two abrupt interfaces on Ge₇Sn(001), and has no native oxide, interlayer, hydrogen or fixed charge. The insulator has just enough extra anions to take the electrons of the faces' cut bonds. The channel is an unstrained, ordered cell of eight atoms, and not a random alloy. The insulator was melted and quenched between the faces by the learned potential PET-MAD, with every mass set to 25 u, under restraints that keep the channel whole, its back bonds free of anions, the anions apart and the film unpolarised. Then r²SCAN relaxed it for up to about eight steps at one k-point, with the channel's inner planes held, and lined up the two sides by the potentials at their atoms. The insulator's edges are medians over 6 cells of the glass alone, which PET-MAD quenched and r²SCAN relaxed. They are from PBE0 with 1/ε∞ of exact exchange, in one snapshot of PET-MAD's zero-point and 300 K vibrations. The channel's edges are HSE06's at r²SCAN's lattice, with the valence edge raised as spin–orbit coupling raises r²SCAN's. The code is our DFT code, but for the channel's lattice and spin–orbit shift and the glass's ε∞, which are VASP's.", "check_against_measurements": {"summary": "This method failed its check, against internal photoemission from one group on 12 channels and photoemission from seven groups on silicon. Between channels, a change in the insulator's conduction edge over the channel's valence edge was 0.68 eV off (root mean square), where 0.5 was allowed and predicting no change gives 0.70. A change of insulator was 0.69 eV off for electrons, against 0.64, and 0.87 for holes, against 0.92. Without silica, both were about twice as far off as predicting no change. Against internal photoemission, the conduction edges of insulators other than silica lay 0.5 eV too low on silicon, on average, and 0.5 eV too high on germanium. Barriers for holes were 0.7 eV too high on average, and Al₂O₃'s and HfO₂'s on silicon 0.9 to 2.3 eV too high. Nine of the alloy channels weren't compared, SiGe among them. The channel's gap, which the barrier for electrons subtracts, is unchecked, as are the density, the permittivity and the bonds.", "properties": {}}, "caveats": ["The potential feels no long-range field, and it sets where the ions near the interface end up, and so the interface's dipole. Melting eight pairs again in r²SCAN moved their mean barriers by up to 0.7 eV, and the standard errors leave that out.", "A stack has a gap if r²SCAN gives it over 0.3 eV at its one k-point. The others are averaged in, and the mean is unsound if they are the majority.", "By our own rule, a cell is partly crystallised if its cations' strongest Bragg peak is over half a perfect crystal's. Glassy ones have 0.15 to 0.4 of it, and some lie between.", "The hybrid's gaps of these glasses can miss those of real films by about 2 eV either way. Silica's is 9.9 eV against a measured 8.9 (Afanas'ev and Stesmans, 2000)."], "caution": "Some of these results are doubtful; see the notes after them.", "this_stack": {"electron_barrier_ev": 5.182, "hole_barrier_ev": 5.451, "r2scan_gap_at_one_k_point_ev": 0.721}, "mean_of_all_stacks": {"electron_barrier_ev": 4.95, "hole_barrier_ev": 5.682, "percent_with_a_gap": 90.0}, "partly_crystallised": false, "strongest_bragg_peak_of_the_cations": 0.098, "mean_atom_of_the_channel_faces": {"bonds_to_insulator_anions": 2.0, "bonds_to_insulator_cations": 0.0, "bonds_along_the_face": 0.0, "share_with_under_four_bonds": 0.0}, "largest_force_left_ev_angstrom": 0.11, "quench_ps": 13.8, "structure_from_learned_potential": {"lattice_angstrom": [[11.592, 0.0, 0.0], [0.0, 11.592, 0.0], [0.0, 0.0, 34.909]], "sites_fractional": [["Ge", 0.047, 0.0245, 0.4189], ["Ge", 0.2322, 0.24, 0.4143], ["Ge", 0.0205, 0.5118, 0.419], ["Ge", 0.2875, 0.7948, 0.418], ["Ge", 0.5028, 0.9835, 0.4169], ["Ge", 0.7374, 0.2523, 0.4145], ["Ge", 0.545, 0.5316, 0.4176], ["Ge", 0.7333, 0.7471, 0.4184], ["Ge", 0.1202, 0.375, 0.3751], ["Sn", 0.3868, 0.1312, 0.3752], ["Ge", 0.1428, 0.887, 0.3745], ["Sn", 0.376, 0.6255, 0.3784], ["Ge", 0.6314, 0.3862, 0.3729], ["Sn", 0.8764, 0.1125, 0.3781], ["Ge", 0.625, 0.8709, 0.3733], ["Sn", 0.882, 0.6336, 0.3765], ["Ge", 0.9976, 0.2509, 0.3337], ["Ge", 0.2566, 0.0051, 0.3311], ["Ge", 0.0117, 0.7625, 0.3339], ["Ge", 0.2463, 0.4964, 0.334], ["Ge", 0.5091, 0.2624, 0.3322], ["Ge", 0.7465, 0.9935, 0.3327], ["Ge", 0.501, 0.7504, 0.3323], ["Ge", 0.7553, 0.5039, 0.3319], ["Ge", 0.125, 0.125, 0.2919], ["Ge", 0.375, 0.375, 0.2919], ["Ge", 0.125, 0.625, 0.2919], ["Ge", 0.375, 0.875, 0.2919], ["Ge", 0.625, 0.125, 0.2919], ["Ge", 0.875, 0.375, 0.2919], ["Ge", 0.625, 0.625, 0.2919], ["Ge", 0.875, 0.875, 0.2919], ["Ge", 0.0041, 0.9959, 0.2518], ["Ge", 0.2459, 0.2541, 0.2518], ["Ge", 0.0041, 0.4959, 0.2518], ["Ge", 0.2459, 0.7541, 0.2518], ["Ge", 0.5041, 0.9959, 0.2518], ["Ge", 0.7459, 0.2541, 0.2518], ["Ge", 0.5041, 0.4959, 0.2518], ["Ge", 0.7459, 0.7541, 0.2518], ["Ge", 0.125, 0.375, 0.2089], ["Sn", 0.375, 0.125, 0.2089], ["Ge", 0.125, 0.875, 0.2089], ["Sn", 0.375, 0.625, 0.2089], ["Ge", 0.625, 0.375, 0.2089], ["Sn", 0.875, 0.125, 0.2089], ["Ge", 0.625, 0.875, 0.2089], ["Sn", 0.875, 0.625, 0.2089], ["Ge", 0.0041, 0.2541, 0.166], ["Ge", 0.2459, 0.9959, 0.166], ["Ge", 0.0041, 0.7541, 0.166], ["Ge", 0.2459, 0.4959, 0.166], ["Ge", 0.5041, 0.2541, 0.166], ["Ge", 0.7459, 0.9959, 0.166], ["Ge", 0.5041, 0.7541, 0.166], ["Ge", 0.7459, 0.4959, 0.166], ["Ge", 0.125, 0.125, 0.1259], ["Ge", 0.375, 0.375, 0.1259], ["Ge", 0.125, 0.625, 0.1259], ["Ge", 0.375, 0.875, 0.1259], ["Ge", 0.625, 0.125, 0.1259], ["Ge", 0.875, 0.375, 0.1259], ["Ge", 0.625, 0.625, 0.1259], ["Ge", 0.875, 0.875, 0.1259], ["Ge", 0.9987, 0.9965, 0.0834], ["Ge", 0.2468, 0.2544, 0.0852], ["Ge", 0.0022, 0.4952, 0.0851], ["Ge", 0.2477, 0.754, 0.0858], ["Ge", 0.5023, 0.9976, 0.0865], ["Ge", 0.7508, 0.2497, 0.0855], ["Ge", 0.5053, 0.4958, 0.0861], ["Ge", 0.75, 0.749, 0.0856], ["Ge", 0.1205, 0.3704, 0.0427], ["Sn", 0.3766, 0.1258, 0.0427], ["Ge", 0.1257, 0.8721, 0.0433], ["Sn", 0.3674, 0.6148, 0.0438], ["Ge", 0.6328, 0.3767, 0.0461], ["Sn", 0.8698, 0.1251, 0.0375], ["Ge", 0.6229, 0.8724, 0.0475], ["Sn", 0.8759, 0.6206, 0.04], ["Ge", 0.0298, 0.2297, 0.9973], ["Ge", 0.2257, 0.0141, 0.002], ["Ge", 0.0336, 0.7287, 0.0005], ["Ge", 0.2186, 0.5104, 0.0002], ["Ge", 0.5082, 0.2677, 0.0049], ["Ge", 0.7342, 0.9793, 0.9997], ["Ge", 0.5097, 0.7425, 0.0068], ["Ge", 0.7655, 0.464, 0.9986], ["O", 0.3488, 0.5403, 0.7259], ["O", 0.2084, 0.7373, 0.5886], ["B", 0.5043, 0.8438, 0.6556], ["O", 0.392, 0.848, 0.7406], ["B", 0.4047, 0.3444, 0.803], ["O", 0.8752, 0.9081, 0.9189], ["B", 0.7049, 0.2877, 0.7479], ["O", 0.1847, 0.4026, 0.4887], ["O", 0.2436, 0.3722, 0.7235], ["O", 0.6129, 0.64, 0.9901], ["O", 0.0183, 0.3675, 0.594], ["O", 0.9522, 0.4857, 0.4642], ["O", 0.3827, 0.2344, 0.791], ["B", 0.6988, 0.3724, 0.5088], ["O", 0.5552, 0.7712, 0.6297], ["Si", 0.7414, 0.2024, 0.6794], ["O", 0.0408, 0.3295, 0.5283], ["O", 0.2686, 0.9666, 0.9562], ["B", 0.7154, 0.8011, 0.7749], ["O", 0.6648, 0.1828, 0.5783], ["O", 0.4964, 0.4667, 0.4595], ["O", 0.6194, 0.1362, 0.6891], ["B", 0.1579, 0.5742, 0.7916], ["O", 0.3829, 0.386, 0.5081], ["B", 0.361, 0.3958, 0.9505], ["O", 0.8753, 0.9188, 0.5109], ["O", 0.7131, 0.596, 0.8643], ["B", 0.171, 0.2815, 0.7255], ["O", 0.4047, 0.9052, 0.9107], ["O", 0.4449, 0.0713, 0.9488], ["O", 0.0373, 0.5096, 0.6396], ["B", 0.3247, 0.2398, 0.5731], ["O", 0.3186, 0.299, 0.4513], ["B", 0.9882, 0.5214, 0.8342], ["O", 0.5578, 0.478, 0.8843], ["B", 0.5175, 0.7411, 0.5937], ["B", 0.0382, 0.3947, 0.6311], ["O", 0.7954, 0.827, 0.4558], ["B", 0.1387, 0.6602, 0.7267], ["O", 0.8359, 0.9801, 0.8498], ["B", 0.6877, 0.8002, 0.5553], ["O", 0.7353, 0.5288, 0.9536], ["B", 0.1444, 0.0487, 0.6156], ["O", 0.7061, 0.7204, 0.9341], ["O", 0.7516, 0.344, 0.7779], ["O", 0.6541, 0.212, 0.4554], ["B", 0.3058, 0.9538, 0.6531], ["B", 0.3055, 0.6869, 0.6018], ["B", 0.8541, 0.4205, 0.463], ["O", 0.7176, 0.7159, 0.802], ["O", 0.8547, 0.3449, 0.9092], ["B", 0.903, 0.327, 0.944], ["O", 0.4896, 0.1096, 0.8329], ["O", 0.6346, 0.9921, 0.9602], ["O", 0.8429, 0.1079, 0.683], ["B", 0.683, 0.1926, 0.5401], ["O", 0.0987, 0.532, 0.8222], ["O", 0.7413, 0.2536, 0.6367], ["B", 0.6387, 0.5072, 0.8578], ["O", 0.3908, 0.3575, 0.9153], ["O", 0.521, 0.0361, 0.7386], ["B", 0.1071, 0.2112, 0.665], ["O", 0.8181, 0.8463, 0.7635], ["O", 0.6782, 0.8488, 0.8831], ["O", 0.8494, 0.3414, 0.4339], ["O", 0.5204, 0.7374, 0.9068], ["O", 0.7378, 0.8762, 0.5804], ["O", 0.5942, 0.7346, 0.5643], ["O", 0.6122, 0.2137, 0.7525], ["O", 0.8412, 0.8769, 0.9859], ["O", 0.0924, 0.0126, 0.5823], ["O", 0.2599, 0.9538, 0.6888], ["B", 0.4903, 0.4158, 0.4942], ["B", 0.4788, 0.3591, 0.5997], ["O", 0.129, 0.1201, 0.9862], ["O", 0.4276, 0.3785, 0.9826], ["O", 0.0361, 0.7717, 0.6234], ["B", 0.6352, 0.767, 0.9068], ["O", 0.1301, 0.613, 0.4321], ["O", 0.8697, 0.7587, 0.8596], ["O", 0.9978, 0.7894, 0.9554], ["O", 0.9691, 0.4528, 0.8658], ["O", 0.2738, 0.5507, 0.791], ["O", 0.6459, 0.4462, 0.8238], ["O", 0.7757, 0.0954, 0.799], ["B", 0.293, 0.3624, 0.4832], ["O", 0.261, 0.4558, 0.955], ["O", 0.401, 0.3721, 0.8408], ["O", 0.1264, 0.62, 0.983], ["B", 0.0144, 0.2908, 0.5645], ["O", 0.1908, 0.7602, 0.7168], ["B", 0.3484, 0.5082, 0.7645], ["O", 0.8296, 0.7671, 0.6292], ["O", 0.0674, 0.6802, 0.4945], ["B", 0.2262, 0.0348, 0.784], ["B", 0.8784, 0.3806, 0.8727], ["O", 0.4249, 0.4253, 0.7753], ["O", 0.4135, 0.4549, 0.6047], ["O", 0.7207, 0.7896, 0.5178], ["O", 0.2511, 0.0038, 0.6229], ["O", 0.557, 0.2502, 0.8782], ["O", 0.1374, 0.1378, 0.4357], ["B", 0.5724, 0.1556, 0.8555], ["O", 0.9803, 0.1798, 0.5694], ["B", 0.833, 0.994, 0.6728], ["O", 0.0063, 0.9504, 0.4601], ["O", 0.7632, 0.4444, 0.4865], ["O", 0.8491, 0.3501, 0.979], ["Si", 0.476, 0.3638, 0.8793], ["B", 0.9355, 0.7342, 0.641], ["O", 0.1011, 0.2767, 0.7567], ["O", 0.4066, 0.7155, 0.5847], ["Si", 0.8165, 0.8744, 0.8788], ["B", 0.5589, 0.0831, 0.9588], ["B", 0.3066, 0.4516, 0.7038], ["B", 0.0684, 0.6334, 0.5303], ["B", 0.6668, 0.2625, 0.6071], ["B", 0.7885, 0.8691, 0.6154], ["O", 0.6112, 0.8393, 0.7622], ["O", 0.7577, 0.2991, 0.7127], ["O", 0.5778, 0.0189, 0.4597], ["B", 0.6804, 0.6311, 0.958], ["O", 0.5917, 0.3551, 0.6084], ["B", 0.7977, 0.8443, 0.4949], ["B", 0.0694, 0.1886, 0.7802], ["Si", 0.8008, 0.6629, 0.8346], ["O", 0.8972, 0.5771, 0.8169], ["O", 0.9574, 0.1817, 0.7923], ["O", 0.5837, 0.39, 0.5165], ["O", 0.3, 0.6059, 0.6308], ["O", 0.4291, 0.2583, 0.5851], ["B", 0.1396, 0.6827, 0.464], ["O", 0.9119, 0.0238, 0.753], ["O", 0.0918, 0.1273, 0.6386], ["B", 0.3513, 0.5015, 0.6345], ["B", 0.0905, 0.7343, 0.5912], ["O", 0.6753, 0.1001, 0.8589], ["B", 0.9032, 0.8581, 0.9527], ["O", 0.2248, 0.7636, 0.4631], ["O", 0.4073, 0.9004, 0.6442], ["O", 0.0285, 0.6989, 0.5601], ["O", 0.4423, 0.805, 0.9668], ["O", 0.8111, 0.3417, 0.8432], ["O", 0.5955, 0.1888, 0.9719], ["B", 0.5828, 0.1289, 0.7266], ["B", 0.4014, 0.1299, 0.8081], ["O", 0.6387, 0.639, 0.4364], ["B", 0.9715, 0.973, 0.497], ["O", 0.9474, 0.6617, 0.6714], ["Si", 0.2609, 0.8761, 0.7274], ["Si", 0.5206, 0.8965, 0.7328], ["O", 0.0603, 0.3191, 0.6602], ["O", 0.1931, 0.9479, 0.76], ["B", 0.0325, 0.0805, 0.5573], ["B", 0.1086, 0.4202, 0.5185], ["O", 0.8012, 0.9693, 0.6361], ["B", 0.6238, 0.1153, 0.4761], ["O", 0.2265, 0.2179, 0.5629], ["O", 0.0057, 0.2713, 0.9487], ["O", 0.1147, 0.5783, 0.699], ["O", 0.7511, 0.282, 0.5266], ["B", 0.8831, 0.0971, 0.782], ["B", 0.4541, 0.8115, 0.9275], ["B", 0.7599, 0.0599, 0.8358], ["O", 0.6361, 0.1137, 0.5153], ["O", 0.1063, 0.6367, 0.7636], ["O", 0.3951, 0.8904, 0.4353], ["O", 0.1034, 0.5234, 0.5371], ["O", 0.8491, 0.9104, 0.7001], ["B", 0.3718, 0.9816, 0.9389], ["O", 0.1667, 0.1949, 0.6983], ["O", 0.3353, 0.0372, 0.7985], ["B", 0.0347, 0.5815, 0.6706], ["O", 0.029, 0.0479, 0.5195], ["B", 0.8583, 0.9278, 0.7389], ["B", 0.7374, 0.3765, 0.8148], ["O", 0.1484, 0.1152, 0.7952], ["O", 0.5583, 0.8595, 0.6898], ["O", 0.3342, 0.4352, 0.6662]]}, "structure_after_r2scan": {"lattice_angstrom": [[11.592, 0.0, 0.0], [0.0, 11.592, 0.0], [0.0, 0.0, 34.909]], "sites_fractional": [["Ge", 0.0387, 0.0152, 0.4164], ["Ge", 0.2192, 0.2351, 0.4165], ["Ge", 0.0147, 0.5133, 0.4176], ["Ge", 0.2828, 0.7929, 0.4174], ["Ge", 0.4979, 0.9812, 0.4155], ["Ge", 0.7337, 0.2501, 0.4135], ["Ge", 0.5377, 0.5215, 0.4144], ["Ge", 0.7208, 0.7365, 0.414], ["Ge", 0.1158, 0.373, 0.376], ["Sn", 0.3808, 0.1348, 0.3774], ["Ge", 0.1418, 0.8847, 0.3734], ["Sn", 0.3713, 0.6238, 0.3783], ["Ge", 0.6304, 0.3819, 0.3714], ["Sn", 0.8703, 0.1097, 0.3777], ["Ge", 0.6177, 0.8686, 0.3717], ["Sn", 0.8783, 0.6322, 0.3749], ["Ge", 0.9952, 0.2492, 0.3336], ["Ge", 0.2565, 0.0054, 0.331], ["Ge", 0.0108, 0.7611, 0.3327], ["Ge", 0.2432, 0.4936, 0.3338], ["Ge", 0.5056, 0.2588, 0.3316], ["Ge", 0.7431, 0.9903, 0.3316], ["Ge", 0.4963, 0.7472, 0.3311], ["Ge", 0.7537, 0.5012, 0.3307], ["Ge", 0.125, 0.125, 0.2919], ["Ge", 0.375, 0.375, 0.2919], ["Ge", 0.125, 0.625, 0.2919], ["Ge", 0.375, 0.875, 0.2919], ["Ge", 0.625, 0.125, 0.2919], ["Ge", 0.875, 0.375, 0.2919], ["Ge", 0.625, 0.625, 0.2919], ["Ge", 0.875, 0.875, 0.2919], ["Ge", 0.0041, 0.9959, 0.2518], ["Ge", 0.2459, 0.2541, 0.2518], ["Ge", 0.0041, 0.4959, 0.2518], ["Ge", 0.2459, 0.7541, 0.2518], ["Ge", 0.5041, 0.9959, 0.2518], ["Ge", 0.7459, 0.2541, 0.2518], ["Ge", 0.5041, 0.4959, 0.2518], ["Ge", 0.7459, 0.7541, 0.2518], ["Ge", 0.125, 0.375, 0.2089], ["Sn", 0.375, 0.125, 0.2089], ["Ge", 0.125, 0.875, 0.2089], ["Sn", 0.375, 0.625, 0.2089], ["Ge", 0.625, 0.375, 0.2089], ["Sn", 0.875, 0.125, 0.2089], ["Ge", 0.625, 0.875, 0.2089], ["Sn", 0.875, 0.625, 0.2089], ["Ge", 0.0041, 0.2541, 0.166], ["Ge", 0.2459, 0.9959, 0.166], ["Ge", 0.0041, 0.7541, 0.166], ["Ge", 0.2459, 0.4959, 0.166], ["Ge", 0.5041, 0.2541, 0.166], ["Ge", 0.7459, 0.9959, 0.166], ["Ge", 0.5041, 0.7541, 0.166], ["Ge", 0.7459, 0.4959, 0.166], ["Ge", 0.125, 0.125, 0.1259], ["Ge", 0.375, 0.375, 0.1259], ["Ge", 0.125, 0.625, 0.1259], ["Ge", 0.375, 0.875, 0.1259], ["Ge", 0.625, 0.125, 0.1259], ["Ge", 0.875, 0.375, 0.1259], ["Ge", 0.625, 0.625, 0.1259], ["Ge", 0.875, 0.875, 0.1259], ["Ge", 0.9968, 0.9964, 0.0834], ["Ge", 0.2462, 0.2553, 0.0859], ["Ge", 0.0008, 0.4973, 0.0853], ["Ge", 0.2465, 0.7542, 0.0853], ["Ge", 0.5026, 0.998, 0.0869], ["Ge", 0.7493, 0.2507, 0.0857], ["Ge", 0.5016, 0.4991, 0.0867], ["Ge", 0.7497, 0.7494, 0.0854], ["Ge", 0.1218, 0.3742, 0.0436], ["Sn", 0.3748, 0.1252, 0.0432], ["Ge", 0.1224, 0.8719, 0.0425], ["Sn", 0.3681, 0.6175, 0.0419], ["Ge", 0.6276, 0.3788, 0.0477], ["Sn", 0.8666, 0.1248, 0.037], ["Ge", 0.6237, 0.8748, 0.0473], ["Sn", 0.8734, 0.6201, 0.0389], ["Ge", 0.0277, 0.234, 0.0004], ["Ge", 0.2221, 0.0182, 0.0029], ["Ge", 0.0321, 0.7261, 0.9995], ["Ge", 0.2202, 0.5084, 0.9993], ["Ge", 0.506, 0.2676, 0.0068], ["Ge", 0.7349, 0.9777, 0.9988], ["Ge", 0.5107, 0.7478, 0.0067], ["Ge", 0.7563, 0.4651, 0.9998], ["O", 0.3024, 0.483, 0.7304], ["O", 0.1903, 0.7357, 0.5818], ["B", 0.4812, 0.8374, 0.6484], ["O", 0.3887, 0.8122, 0.7331], ["B", 0.3906, 0.2838, 0.8049], ["O", 0.8702, 0.8921, 0.9147], ["B", 0.7029, 0.2527, 0.751], ["O", 0.1825, 0.4352, 0.4914], ["O", 0.2371, 0.3148, 0.696], ["O", 0.6158, 0.6502, 0.9883], ["O", 0.9852, 0.355, 0.5919], ["O", 0.9449, 0.4864, 0.4625], ["O", 0.3848, 0.1692, 0.7973], ["B", 0.6907, 0.3745, 0.5061], ["O", 0.5382, 0.7755, 0.621], ["Si", 0.716, 0.1809, 0.6794], ["O", 0.0694, 0.3185, 0.5311], ["O", 0.2641, 0.975, 0.9564], ["B", 0.7121, 0.7732, 0.7657], ["O", 0.6667, 0.1802, 0.5767], ["O", 0.4826, 0.4468, 0.4539], ["O", 0.5955, 0.1175, 0.6919], ["B", 0.1435, 0.5343, 0.7966], ["O", 0.3755, 0.3925, 0.5076], ["B", 0.3587, 0.3849, 0.9504], ["O", 0.8676, 0.8948, 0.5071], ["O", 0.6871, 0.583, 0.8584], ["B", 0.1692, 0.2386, 0.7155], ["O", 0.4024, 0.915, 0.9118], ["O", 0.4434, 0.0765, 0.9519], ["O", 0.0006, 0.4807, 0.6425], ["B", 0.309, 0.2586, 0.602], ["O", 0.2895, 0.2893, 0.4576], ["B", 0.9707, 0.5107, 0.8396], ["O", 0.5462, 0.4502, 0.8809], ["B", 0.501, 0.7352, 0.586], ["B", 0.0002, 0.3688, 0.6302], ["O", 0.7849, 0.8184, 0.4508], ["B", 0.126, 0.6154, 0.7293], ["O", 0.8312, 0.968, 0.8464], ["B", 0.6782, 0.7733, 0.5486], ["O", 0.7268, 0.5232, 0.9536], ["B", 0.1076, 0.0217, 0.6138], ["O", 0.7015, 0.709, 0.9282], ["O", 0.7557, 0.3072, 0.7803], ["O", 0.6458, 0.2115, 0.4535], ["B", 0.2692, 0.9214, 0.653], ["B", 0.2888, 0.6894, 0.5956], ["B", 0.848, 0.4198, 0.461], ["O", 0.7126, 0.6925, 0.7942], ["O", 0.8377, 0.3299, 0.9129], ["B", 0.8893, 0.3218, 0.9478], ["O", 0.4908, 0.0556, 0.8419], ["O", 0.6344, 0.9949, 0.9595], ["O", 0.8146, 0.0839, 0.6768], ["B", 0.6793, 0.1931, 0.538], ["O", 0.083, 0.5151, 0.8295], ["O", 0.7004, 0.2484, 0.64], ["B", 0.6254, 0.4834, 0.8544], ["O", 0.3873, 0.335, 0.9165], ["O", 0.5142, 0.0041, 0.7415], ["B", 0.0555, 0.1744, 0.6613], ["O", 0.8134, 0.8266, 0.7568], ["O", 0.6664, 0.8481, 0.881], ["O", 0.8472, 0.3357, 0.4336], ["O", 0.5101, 0.7409, 0.9082], ["O", 0.7332, 0.8436, 0.5739], ["O", 0.5784, 0.7165, 0.5573], ["O", 0.6097, 0.1794, 0.7571], ["O", 0.837, 0.8742, 0.9825], ["O", 0.0744, 0.9944, 0.5769], ["O", 0.2283, 0.9108, 0.6893], ["B", 0.4813, 0.4129, 0.4911], ["B", 0.4863, 0.3811, 0.6028], ["O", 0.1306, 0.1297, 0.9881], ["O", 0.4274, 0.3764, 0.9825], ["O", 0.0308, 0.7564, 0.6239], ["B", 0.6253, 0.7647, 0.9048], ["O", 0.1207, 0.6171, 0.431], ["O", 0.8477, 0.7444, 0.8551], ["O", 0.9932, 0.7812, 0.9538], ["O", 0.9451, 0.4559, 0.8736], ["O", 0.252, 0.4873, 0.7964], ["O", 0.644, 0.4144, 0.8228], ["O", 0.8035, 0.0723, 0.7902], ["B", 0.2799, 0.3712, 0.4852], ["O", 0.2595, 0.4474, 0.9542], ["O", 0.393, 0.3276, 0.841], ["O", 0.1275, 0.6184, 0.9828], ["B", 0.0113, 0.2801, 0.5632], ["O", 0.186, 0.7112, 0.7192], ["B", 0.3146, 0.4424, 0.7671], ["O", 0.8243, 0.7436, 0.6249], ["O", 0.06, 0.6828, 0.494], ["B", 0.2338, 0.9819, 0.7882], ["B", 0.8654, 0.3703, 0.8774], ["O", 0.3897, 0.3547, 0.7733], ["O", 0.4362, 0.4862, 0.6065], ["O", 0.7129, 0.7621, 0.5114], ["O", 0.2116, 0.9785, 0.6252], ["O", 0.5525, 0.2183, 0.8792], ["O", 0.124, 0.1294, 0.4351], ["B", 0.5753, 0.1283, 0.8547], ["O", 0.9754, 0.1691, 0.5641], ["B", 0.8152, 0.9712, 0.6652], ["O", 0.9975, 0.9312, 0.4559], ["O", 0.7552, 0.445, 0.4835], ["O", 0.8335, 0.3438, 0.9824], ["Si", 0.4695, 0.3313, 0.8795], ["B", 0.9284, 0.7172, 0.64], ["O", 0.1607, 0.2361, 0.7544], ["O", 0.3887, 0.7155, 0.5775], ["Si", 0.8058, 0.8632, 0.8752], ["B", 0.5587, 0.0861, 0.9603], ["B", 0.2912, 0.4188, 0.6977], ["B", 0.0431, 0.6354, 0.529], ["B", 0.6573, 0.2625, 0.6043], ["B", 0.7817, 0.8424, 0.6091], ["O", 0.6098, 0.8, 0.7491], ["O", 0.7483, 0.2661, 0.7149], ["O", 0.5748, 0.0166, 0.4581], ["B", 0.6769, 0.6287, 0.9556], ["O", 0.5997, 0.3655, 0.5978], ["B", 0.7891, 0.8237, 0.4899], ["B", 0.1014, 0.1515, 0.7744], ["Si", 0.7832, 0.645, 0.8306], ["O", 0.8838, 0.5565, 0.8176], ["O", 0.9845, 0.1546, 0.777], ["O", 0.5759, 0.3927, 0.5131], ["O", 0.2844, 0.6116, 0.6257], ["O", 0.4188, 0.2798, 0.6041], ["B", 0.132, 0.6846, 0.4634], ["O", 0.9249, 0.9908, 0.7425], ["O", 0.037, 0.0872, 0.636], ["B", 0.3534, 0.5193, 0.6327], ["B", 0.0738, 0.7321, 0.5885], ["O", 0.6857, 0.1105, 0.844], ["B", 0.8983, 0.849, 0.9497], ["O", 0.2188, 0.7639, 0.4625], ["O", 0.3712, 0.8718, 0.6416], ["O", 0.0037, 0.7033, 0.5587], ["O", 0.4391, 0.8149, 0.9679], ["O", 0.8152, 0.3242, 0.8452], ["O", 0.5973, 0.1892, 0.9747], ["B", 0.5714, 0.1014, 0.7301], ["B", 0.4035, 0.0678, 0.8164], ["O", 0.6292, 0.6291, 0.434], ["B", 0.9599, 0.9535, 0.4924], ["O", 0.9377, 0.6494, 0.6718], ["Si", 0.2516, 0.8311, 0.7267], ["Si", 0.5132, 0.8707, 0.7261], ["O", 0.0112, 0.2829, 0.6567], ["O", 0.1999, 0.8975, 0.7634], ["B", 0.0184, 0.0659, 0.5519], ["B", 0.1015, 0.4263, 0.5199], ["O", 0.7903, 0.9461, 0.6281], ["B", 0.6185, 0.1141, 0.4743], ["O", 0.2067, 0.2352, 0.5993], ["O", 0.9974, 0.2773, 0.9522], ["O", 0.0853, 0.5404, 0.7017], ["O", 0.7429, 0.2849, 0.5245], ["B", 0.9063, 0.0691, 0.7709], ["B", 0.4491, 0.8204, 0.9286], ["B", 0.7716, 0.0504, 0.8269], ["O", 0.6317, 0.1137, 0.5137], ["O", 0.0987, 0.5932, 0.7667], ["O", 0.3905, 0.8887, 0.4341], ["O", 0.0584, 0.5218, 0.5373], ["O", 0.8345, 0.8867, 0.6921], ["B", 0.3689, 0.9899, 0.9404], ["O", 0.1148, 0.1544, 0.6946], ["O", 0.3359, 0.9747, 0.8077], ["B", 0.0094, 0.5551, 0.6724], ["O", 0.0106, 0.0352, 0.5143], ["B", 0.856, 0.9019, 0.7304], ["B", 0.7394, 0.3477, 0.8163], ["O", 0.1608, 0.0718, 0.7947], ["O", 0.5416, 0.8638, 0.6808], ["O", 0.3422, 0.4555, 0.6648]]}, "definitions": "The barrier for holes is the channel's valence edge less the insulator's, and that for electrons is the insulator's conduction edge less the channel's. By our own rule, the glass's valence edge passes over one filled level for every 20 anions, which in oxides usually puts it 0.2 to 0.7 eV under the highest, and with nitrogen can put it further. Its conduction edge passes over up to as many empty levels that are spread over fewer than ten atoms.", "notes_on_the_results": {"caveats": ["The channel has next to no gap in this calculation, and any that the real one has would lower the barrier for electrons."]}, "run_times": ["r²SCAN and HSE06 on the channel's crystal in our DFT code (8 atoms): 55 s on 16 vCPUs (Intel Xeon).", "melt, quench and vibrations of the glass with PET-MAD, 6 runs (130 atoms): 2,673 to 3,858 s each on 4 vCPUs (AMD EPYC).", "r²SCAN relaxation of the glass in our DFT code, 6 runs (130 atoms): 301 to 851 s each on 16 vCPUs (AMD EPYC).", "levels of the glass in our DFT code, once with HSE06 and twice with dielectric-dependent PBE0, 6 runs (130 atoms): 257 to 444 s each on 16 vCPUs (AMD EPYC).", "melt and quench of the insulator on the channel with PET-MAD, 10 runs (267 atoms): 595 to 1,509 s each on 16 vCPUs (AMD EPYC, Intel Xeon).", "r²SCAN relaxation of the stack in our DFT code, 10 runs (267 atoms): 287 to 730 s each on 16 vCPUs (AMD EPYC, Intel Xeon)."]}